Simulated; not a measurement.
{"fragment": "cyclo[CH(SiH2)CHCHCHCH]", "formula": "SiC5H7", "face": "ScSi(010)", "about": "Part of a network of reactions for the thermal atomic layer deposition of ScSi on itself. The slab was cut from the crystal at rev-vdW-DF2's lattice (a = 3.975, b = 9.870, c = 3.658 Å), and is 7.6 Å thick, with its lowest 50% of atoms held and Sc and Si outermost. In rev-vdW-DF2 it had the lowest surface energy of 26 endings of 9 low-index faces that aren't polar, each in its smallest cell, at chemical potentials midway between those of the film's equilibria with its two neighbouring solids. In rev-vdW-DF2's tests of this slab with Cl, CO and an adatom, a finer k-mesh than the energies' moved an energy of adsorption by up to 0.01 eV (0.6%), a wider cell (where the site was the same) by 0.007 eV (0.3%), and more held layers by 0.02 eV (1.1%), where the percentages are of those energies' mean size. Its low work function can bring the program's warning of density in the vacuum, but 7.5 Å more vacuum moved the energies of HN(CH₃)₂, CH₃ and Br by at most 0.001 eV (0.1% of their binding).", "method": "Plane-wave PAW DFT. rev-vdW-DF2 made the structures and vibrations, from starts that learned potentials proposed, and r²SCAN+rVV10, optB88-vdW and RPBE are single points on those structures. optB88-vdW is close kin to rev-vdW-DF2, so their agreement shows little, and RPBE has no dispersion, so it binds large fragments too weakly. A star marks what is adsorbed. Each fragment is alone in its cell on a clean face, where a film that grows is crowded and rough. Energies are electronic, with no zero-point energy unless they say so. The slab is Sc32Si32, with its lowest 32 atoms held, in a cell of 1.16 nm² by 25 Å, with a dipole correction. Its k-mesh is 2×2 shifted for structures and 3×3 for energies, which are extrapolated from a Gaussian smearing of 0.2 eV. Each energy had a search for lower electronic states. rev-vdW-DF2's also tested for a magnet, and the other methods have spin only where it found one. Free molecules and solids were relaxed in rev-vdW-DF2 too, in cells and meshes of their own, and each method has one cutoff for them and the slab. Atoms count as bonded within 1.22 times the sum of their covalent radii plus 0.1 Å, and hollows of different stacking aren't told apart. Wavenumbers are with the slab held still, so by the reduced mass the stretch of a bond to one of its atoms is too low, by up to about half where that atom is much the lighter.", "search": "The learned potential PET-MAD relaxed 112 starts, which were made by docking it at random sites. It then tried 96 changes to the lowest. Another learned potential relaxed 144 more starts. DFT relaxed 5 of the proposed structures.", "known_errors": ["Against 9 binding energies of H, O and small molecules on Ru, Rh and Ir, derived from measurements, the mean absolute error was 0.33 eV (29% of the mean size) in rev-vdW-DF2, 0.49 (43%) in r²SCAN+rVV10, 0.33 (29%) in optB88-vdW and 0.29 (25%) in RPBE. In rev-vdW-DF2, all of them were too strong. RPBE's error is mostly that of NH₃ and two alkanes, which it binds too weakly or not at all. In rev-vdW-DF2, 7 differences between them of over 0.2 eV (0.61 on average) were 25% off, and 100% had the right sign. So rev-vdW-DF2 missed our pass mark (0.2 eV and 25%, with differences under 50% off and 85% right in sign). Trends between faces are barely tested. No measured case had a halogen, a precursor or a large ligand, or was on Mo or a compound.", "A random 75 early fragments were searched again, about three times as hard and from another seed. In rev-vdW-DF2 that found a state over 0.1 eV lower (3% of a mean formation energy) in 6 of them, by at most 0.8 eV. The larger ones among them had had about 50 to 65 starts on PET-MAD, where later ones have 112."], "first_starts_that_became_something_else_on_PET-MAD": {"(Cp)* + SiH2*": 7, "[CH]1[CH][CH]2[SiH2][CH]2[CH]1*": 2}, "formation_energy_eV": {"reaction": "SiH4(g) + 5 CH4(g) → cyclo[CH(SiH2)CHCHCHCH]* + 8.5 H2(g)", "rev-vdW-DF2": 4.07, "r²SCAN+rVV10": 4.78, "optB88-vdW": 3.96, "RPBE": 5.89, "range": "1.93 eV, 41% of their mean size (0.82 eV without RPBE)", "signs": "agree"}, "in_rev-vdW-DF2": {"bonded": "Si to 2 Sc; H to 1 Sc; C to 1 Sc (×2)", "bonds_to_the_slab_Å": {"Si1–Sc(s)": [2.79, 2.99], "H2–Sc(s)": [2.08], "C8–Sc(s)": [2.66], "C10–Sc(s)": [2.63]}, "own_bonds_Å": {"Si1–H2": 1.57, "Si1–H3": 1.52, "Si1–C4": 1.99, "C4–C6": 1.49, "C6–C8": 1.38, "C8–C10": 1.46, "C4–C12": 1.48, "C10–C12": 1.38}, "bader_charge_e": -0.9, "bader_charges_e": {"Si1": 1.32, "C4": -0.51, "C6": -0.1, "C8": -0.16, "C10": -0.17, "C12": -0.08}, "work_function_eV": {"clean": 2.93, "with_it": 3.18}, "d_band_centre_of_the_bonded_atoms_when_clean_eV": 1.38, "largest_move_of_a_slab_atom_Å": 0.11, "wavenumbers_cm-1": "67 69 107 124 145 186 207 237 356 451 560 598 685 697 725 772 803 805 857 867 880 944 979 1006 1053 1082 1087 1180 1257 1353 1421 1480 1739 1980 2895 3017 3035 3102 3113", "poses_and_their_eV_above_it_on_the_structures_mesh": [["Si to 2 Sc; H to 1 Sc; C to 1 Sc (×2)", 0.0], ["Si to 2 Sc; H to 1 Sc; C to 1 Sc (×2)", 0.19], ["Si to 2 Sc and 1 Si; H to 1 Sc (×2); C to 1 Sc (×3); C to 2 Sc", 0.28], ["Si to 2 Sc and 1 Si; H to 1 Sc (×2); C to 1 Sc (×4)", 0.38]], "structure_Å": "Si1 0.00 0.00 2.30; H2 -1.18 -1.02 2.10; H3 -0.63 0.60 3.55; C4 1.27 -1.29 3.12; H5 1.05 -1.05 4.18; C6 2.72 -1.11 2.84; H7 3.25 -0.17 2.99; C8 3.28 -2.31 2.49; H9 4.34 -2.52 2.34; C10 2.24 -3.33 2.51; H11 2.42 -4.41 2.38; C12 1.05 -2.74 2.87; H13 0.10 -3.25 3.04; Sc(s) 0.87 1.41 0.06; Sc(s) -1.56 -1.22 0.06; Sc(s) 3.78 -1.28 0.09; Sc(s) 1.37 -3.89 0.09"}, "run_times": ["a search for a fragment's poses with the learned potential PET-MAD (77 atoms): 550 s on 16 vCPUs (AMD EPYC).", "relaxations with a learned potential, and not DFT (77 atoms): 26 s on one shared H100.", "rev-vdW-DF2 relaxation of a slab, 6 runs (64 to 77 atoms): 66 to 193 s each on 16 vCPUs (AMD EPYC, Intel Xeon).", "rev-vdW-DF2 single point on a slab, with a search for lower electronic states, 3 runs (64 to 77 atoms): 26 to 243 s each on 16 vCPUs (AMD EPYC, Intel Xeon).", "r²SCAN+rVV10 single point on a slab, with a search for lower electronic states, 2 runs (64 to 77 atoms): 99 to 259 s each on 16 vCPUs (AMD EPYC, Intel Xeon).", "optB88-vdW single point on a slab, with a search for lower electronic states, 2 runs (64 to 77 atoms): 34 to 59 s each on 16 vCPUs (AMD EPYC, Intel Xeon).", "RPBE single point on a slab, with a search for lower electronic states, 2 runs (64 to 77 atoms): 48 to 103 s each on 16 vCPUs (Intel Xeon).", "rev-vdW-DF2 force constants of an adsorbate by finite differences in the DFT code, 3 runs (77 atoms): 388 to 860 s each on 16 vCPUs (AMD EPYC, Intel Xeon)."]}